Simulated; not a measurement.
{"formula": "KLi(NH2)2", "space_group": "Pnma", "property": "band gap under pressure", "method": {"name": "r²SCAN+rVV10, from cells of slightly less and more volume with the shape and atoms relaxed, at 0 K", "program": "dft", "known_error": "In our tests of r²SCAN on nine mostly stiff crystals without moments, the gap's dE/d ln V was on average 1.0 eV from the measured one and its dE/dP 7 meV per GPa, though a soft crystal's error per GPa can be many times that."}, "notes": ["Its molecules, chains or layers are only weakly bound to one another, so the modulus, and any slope per GPa, is rough.", "The remaining notes are on the crystal's structure and ground state.", "The gap in r²SCAN+rVV10 is typically 20 to 30% too narrow, by our tests."], "structure": {"cell": {"a": 7.202, "b": 3.671, "c": 11.393}, "sites": [["K", "4c", 0.1287, 0.25, 0.2328], ["Li", "4c", 0.3776, 0.25, 0.5008], ["N", "4c", 0.123, 0.25, 0.9072], ["N", "4c", 0.1462, 0.25, 0.6168], ["H", "4c", 0.1254, 0.25, 0.8173], ["H", "4c", 0.261, 0.25, 0.9283], ["H", "8d", 0.0787, 0.0357, 0.5782]], "relaxed_in": "r²SCAN+rVV10", "starting_structure": "a guess, made by putting other elements into another crystal's structure, and relaxing or resizing it with learned potentials"}, "values": {"gap_slope_with_pressure_meV_per_GPa": 139, "gap_slope_with_log_volume_eV": -3.76, "least_direct_gap_slope_with_log_volume_eV": -3.76, "hydrostatic_bulk_modulus_GPa": 27.0}, "ground_state": {"method": "r²SCAN+rVV10", "program": "dft", "energy_above_hull_meV_per_atom": 0, "band_gap_eV": 3.19, "magnetic_order": "none"}, "notes_on_the_results": {"notes": ["With 2% less and more volume (steps of 0.02 in ln V), and the shape and atoms relaxed, the pressure changes by +0.57 and −0.51 GPa, which is a bulk modulus of 27.0 GPa. Each 1% of volume changes a by 0.38%, b by 0.28% and c by 0.34%.", "The r²SCAN+rVV10 gap changes by +76 meV when squeezed and by −74 meV when stretched, so dE/d ln V is −3.76 eV and dE/dP is 139.1 meV per GPa.", "The gap stays direct, so the least direct gap has nearly the same slope."]}, "run_times": {"this_property": ["r²SCAN+rVV10 relaxation in a fixed cell, 6 runs (32 atoms, 120 k-points): from 10 s (1 step) to 24 s (4 steps) on 16 vCPUs (Intel Xeon), summing to 1.9 min.", "r²SCAN+rVV10 single point with band energies, 3 runs (32 atoms, 36 k-points, bands at 39 k-points): 6 to 10 s each on 16 vCPUs (Intel Xeon), summing to 23 s.", "Together these used 36 vCPU-minutes."]}}